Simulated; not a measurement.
{"formula": "C8H14INO2Si", "space_group": "P2_1", "property": "electric field gradients and quadrupole couplings", "method": {"name": "r²SCAN+rVV10", "program": "dft", "known_error": "In our tests on 74 crystals, 83 quadrupole couplings of various elements lay typically 10% from the measured ones, and within 25% four times in five, though small ones can be far off."}, "notes": ["The gradients are for atoms at rest. Vzz is the tensor's principal value of largest size. A coupling is the size of eQVzz/h, for the isotope's tabulated quadrupole moment Q (Stone, IAEA, INDC(NDS)-0833, 2021). A site's number counts its element's sites in the structure's order.", "Spin–orbit coupling is left out, which can move the gradients at and beside I. In our tests it moved some heavy elements' by next to nothing, and Bi's in Bi₂Se₃ by over half.", "Our tests had no ²H, and no ¹⁴N in a molecule. Where water or a CH₃, NH₃ or NH₄ group turns, a measured coupling is an average, and can be far smaller.", "The remaining notes are on the crystal's structure and ground state.", "In a crystal of molecules, the gap in r²SCAN+rVV10 was typically 35 to 45% narrower than by G₀W₀ in our tests.", "With spin–orbit coupling a gap in r²SCAN+rVV10 is usually too narrow, so it needn't be nearer the real one than the gap without."], "caution": "Some of these results are doubtful; see the notes after them.", "structure": {"cell": {"a": 8.27, "b": 7.177, "c": 9.477, "beta": 101.81}, "sites": [["N", "2a", 0.1457, 0.0036, 0.2636], ["H", "2a", 0.0775, 0.1388, 0.0654], ["H", "2a", 0.0819, 0.8927, 0.0563], ["H", "2a", 0.064, 0.0242, 0.5889], ["H", "2a", 0.1569, 0.8189, 0.5429], ["H", "2a", 0.1922, 0.8393, 0.8324], ["H", "2a", 0.21, 0.1672, 0.8601], ["H", "2a", 0.302, 0.2111, 0.537], ["H", "2a", 0.3374, 0.7629, 0.9852], ["H", "2a", 0.3463, 0.2688, 0.0083], ["H", "2a", 0.379, 0.7271, 0.8117], ["H", "2a", 0.3905, 0.2867, 0.8339], ["H", "2a", 0.3837, 0.0306, 0.6575], ["H", "2a", 0.4325, 0.8344, 0.4569], ["H", "2a", 0.4666, 0.5476, 0.551], ["Si", "2a", 0.1734, 0.5037, 0.8579], ["C", "2a", 0.0468, 0.0108, 0.1158], ["C", "2a", 0.0623, 0.9877, 0.369], ["C", "2a", 0.1461, 0.9697, 0.5217], ["C", "2a", 0.2812, 0.7296, 0.8737], ["C", "2a", 0.2914, 0.2859, 0.8944], ["C", "2a", 0.3163, 0.0599, 0.5484], ["C", "2a", 0.3213, 1.0017, 0.2866], ["C", "2a", 0.4117, 0.9844, 0.4397], ["O", "2a", 0.0957, 0.4859, 0.6665], ["O", "2a", 0.3852, 0.0079, 0.1833], ["I", "2a", 0.2003, 0.5106, 0.244]], "relaxed_in": "r²SCAN+rVV10", "starting_structure": "a measured one from the Crystallography Open Database"}, "values": {"sites": {"N": {"Vzz_1e21_V_per_m2": -5.33, "asymmetry": 0.07, "isotope": "14N", "quadrupole_coupling_size_MHz": 2.63, "highest_NQR_line_MHz": 2.02}, "H1": {"Vzz_1e21_V_per_m2": 2.77, "asymmetry": 0.08, "isotope": "2H", "quadrupole_coupling_size_MHz": 0.192, "highest_NQR_line_MHz": 0.147}, "H2": {"Vzz_1e21_V_per_m2": 2.78, "asymmetry": 0.08, "isotope": "2H", "quadrupole_coupling_size_MHz": 0.192, "highest_NQR_line_MHz": 0.148}, "H3": {"Vzz_1e21_V_per_m2": 2.57, "asymmetry": 0.04, "isotope": "2H", "quadrupole_coupling_size_MHz": 0.178, "highest_NQR_line_MHz": 0.135}, "H4": {"Vzz_1e21_V_per_m2": 2.61, "asymmetry": 0.03, "isotope": "2H", "quadrupole_coupling_size_MHz": 0.181, "highest_NQR_line_MHz": 0.137}, "H5": {"Vzz_1e21_V_per_m2": 2.79, "asymmetry": 0.02, "isotope": "2H", "quadrupole_coupling_size_MHz": 0.193, "highest_NQR_line_MHz": 0.146}, "H6": {"Vzz_1e21_V_per_m2": 2.82, "asymmetry": 0.02, "isotope": "2H", "quadrupole_coupling_size_MHz": 0.195, "highest_NQR_line_MHz": 0.147}, "H7": {"Vzz_1e21_V_per_m2": 2.67, "asymmetry": 0.03, "isotope": "2H", "quadrupole_coupling_size_MHz": 0.184, "highest_NQR_line_MHz": 0.14}, "H8": {"Vzz_1e21_V_per_m2": 2.82, "asymmetry": 0.03, "isotope": "2H", "quadrupole_coupling_size_MHz": 0.195, "highest_NQR_line_MHz": 0.148}, "H9": {"Vzz_1e21_V_per_m2": 2.85, "asymmetry": 0.03, "isotope": "2H", "quadrupole_coupling_size_MHz": 0.197, "highest_NQR_line_MHz": 0.149}, "H10": {"Vzz_1e21_V_per_m2": 2.82, "asymmetry": 0.02, "isotope": "2H", "quadrupole_coupling_size_MHz": 0.195, "highest_NQR_line_MHz": 0.147}, "H11": {"Vzz_1e21_V_per_m2": 2.81, "asymmetry": 0.02, "isotope": "2H", "quadrupole_coupling_size_MHz": 0.194, "highest_NQR_line_MHz": 0.147}, "H12": {"Vzz_1e21_V_per_m2": 2.72, "asymmetry": 0.01, "isotope": "2H", "quadrupole_coupling_size_MHz": 0.188, "highest_NQR_line_MHz": 0.142}, "H13": {"Vzz_1e21_V_per_m2": 2.69, "asymmetry": 0.03, "isotope": "2H", "quadrupole_coupling_size_MHz": 0.186, "highest_NQR_line_MHz": 0.141}, "H14": {"Vzz_1e21_V_per_m2": 2.75, "asymmetry": 0.03, "isotope": "2H", "quadrupole_coupling_size_MHz": 0.19, "highest_NQR_line_MHz": 0.144}, "Si": {"Vzz_1e21_V_per_m2": 11.6, "asymmetry": 0.25}, "C1": {"Vzz_1e21_V_per_m2": 4.39, "asymmetry": 0.29}, "C2": {"Vzz_1e21_V_per_m2": 4.13, "asymmetry": 0.86}, "C3": {"Vzz_1e21_V_per_m2": 1.34, "asymmetry": 0.83}, "C4": {"Vzz_1e21_V_per_m2": -0.59, "asymmetry": 0.35}, "C5": {"Vzz_1e21_V_per_m2": -0.52, "asymmetry": 0.56}, "C6": {"Vzz_1e21_V_per_m2": -1.2, "asymmetry": 0.91}, "C7": {"Vzz_1e21_V_per_m2": 3.81, "asymmetry": 0.99}, "C8": {"Vzz_1e21_V_per_m2": 0.92, "asymmetry": 0.74}, "O1": {"Vzz_1e21_V_per_m2": 11.6, "asymmetry": 0.58, "isotope": "17O", "quadrupole_coupling_size_MHz": 7.19, "highest_NQR_line_MHz": 2.04}, "O2": {"Vzz_1e21_V_per_m2": -16.6, "asymmetry": 0.21, "isotope": "17O", "quadrupole_coupling_size_MHz": 10.3, "highest_NQR_line_MHz": 3.05}, "I": {"Vzz_1e21_V_per_m2": 5.15, "asymmetry": 0.7, "Vzz_axis": "along c", "isotope": "127I", "quadrupole_coupling_size_MHz": 85.7, "highest_NQR_line_MHz": 23.8}}}, "ground_state": {"method": "r²SCAN+rVV10", "program": "dft", "energy_above_hull_meV_per_atom": 242, "magnetic_order": "none"}, "notes_on_the_results": {"notes": ["By Löwdin's projections, I's p orbital along the axis of Vzz holds 1.89 electrons, and the two across it 1.93 each on average. These counts move charge from anions to cations, so they compare only between sites with like neighbours, and to about 0.03 electron. In our tests an imbalance of under 0.2 electron followed the gradient poorly.", "Where the asymmetry is near 1, Vzz's sign and axis say little."]}, "run_times": {"this_property": ["r²SCAN+rVV10 single point with electric field gradients (54 atoms, 80 k-points): 34 s on 16 vCPUs (AMD EPYC).", "r²SCAN+rVV10 single point (54 atoms, 80 k-points): 46 s on 16 vCPUs (AMD EPYC).", "Together these used 21 vCPU-minutes."]}}